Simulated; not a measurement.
{"formula": "TlYGeS4", "space_group": "P2_1/m", "property": "Bader charges", "method": {"name": "r²SCAN+rVV10, with Bader's analysis of the density", "program": "our DFT code", "known_error": "In our tests on over 100 crystals, our DFT code's and VASP's mean charges of an element differed by 0.01 e in the median, and by about 0.3 e at most, in perchlorates, where our DFT code's match a calculation with all the electrons."}, "notes": ["Sites are numbered by element in the order of the structure's list, and are given only where an element's atoms differ by 0.05 e or more.", "A Bader charge is not an oxidation state: in a salt it's usually smaller, and in an alloy it also counts how the atoms share the space.", "Our own script averages the atoms' charges, and gives any maximum of the density on a bond between two like atoms of a non-metal or metalloid to those atoms.", "The values leave out spin–orbit coupling.", "The remaining notes are on the crystal's structure and ground state.", "The gap in r²SCAN+rVV10 is typically 20 to 30% too narrow, by our tests."], "values": {"mean_charges_e": {"Tl": 0.71, "Y": 2.05, "Ge": 1.39, "S": -1.04}, "charges_of_unlike_sites_e": {"S1": -1.0, "S2": -1.07, "S3": -1.04}, "mean_basin_volumes_Å3": {"Tl": 30.0, "Y": 14.8, "Ge": 11.9, "S": 28.8}}, "structure": {"cell": {"a": 6.428, "b": 6.575, "c": 8.563, "beta": 108.09}, "sites": [["Tl", "2e", 0.2451, 0.25, 0.4361], ["Y", "2e", 0.2696, 0.25, 0.945], ["Ge", "2e", 0.7217, 0.25, 0.8211], ["S", "2e", 0.921, 0.25, 0.6562], ["S", "2e", 0.9329, 0.25, 0.0797], ["S", "4f", 0.4909, 0.5081, 0.7865]], "relaxed_in": "r²SCAN+rVV10", "starting_structure": "a calculated one from the Alexandria database"}, "ground_state": {"method": "r²SCAN+rVV10", "program": "our DFT code", "energy_above_hull_meV_per_atom": 1, "magnetic_order": "none"}, "run_times": {"this_property": ["Our DFT code, r²SCAN+rVV10 single point with Bader charges (14 atoms, 120 k-points): 12 s on 16 vCPUs (Intel Xeon)."]}}